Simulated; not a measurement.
{"formula": "La6Sn2SbSe3", "space_group": "C2/m", "property": "relaxed structure and formation energy", "method": {"name": "r²SCAN+rVV10", "program": "dft"}, "notes": ["A learned potential took the relaxation's first steps, and DFT finished it. No distortion of lower symmetry was looked for, except any that an order of spins or orbitals brings, so the crystal may be unstable against one.", "The values with spin–orbit coupling rest on a further run, with no atom moved. All the others leave it out.", "The hull is built from a list of measured and predicted phases of these elements, in the same method. Most of those were relaxed by a learned potential and then loosely by DFT, which in a few left the potential's cell as it was.", "The states at the Fermi level are averaged over about 0.1 eV.", "A label such as La1 counts that element's sites, in the structure's order.", "Our list of phases has no other structure of this formula, so none was compared."], "values": {"formation_energy_eV_per_atom": -1.696, "energy_above_hull_meV_per_atom": 22, "cohesive_energy_eV_per_atom": 5.3, "band_gap_eV": 0.0, "states_at_fermi_level_per_eV_per_atom": 0.25, "unenhanced_sommerfeld_coefficient_mJ_per_K2_per_mol_of_atoms": 0.6, "density_g_per_cm3": 6.21, "volume_Å3_per_atom": 31.86, "magnetic_order": "none", "formation_energy_with_spin_orbit_eV_per_atom": -1.699, "band_gap_with_spin_orbit_eV": 0.0, "states_at_fermi_level_with_spin_orbit_per_eV_per_atom": 0.26, "dimensions_of_bonding": 3, "is_polar": false, "nearest_neighbours_Å": {"La–Se": 3.14, "La–Sn": 3.17, "La–Sb": 3.2}, "neighbours": {"La1": "3 Se at 3.15 Å and 3 Sn at 3.20 Å", "La2": "3 Se at 3.15 Å, 2 Sn at 3.18 Å and 1 Sb at 3.21 Å", "La3": "3 Se (2 at 3.14 and 1 at 3.15 Å), 1 Sn at 3.17 Å and 2 Sb at 3.20 Å", "Sn": "6 La (1 at 3.17, 2 at 3.18 and 3 at 3.20 Å) [octahedron]", "Sb": "6 La (4 at 3.20 and 2 at 3.21 Å) [octahedron]", "Se1 and Se2": "6 La at 3.14 to 3.15 Å [SeLa₆ octahedron]"}, "lowest_mixture_of_other_formulas": [{"formula": "La4SnSe3", "space_group": "I4/mmm", "share_of_atoms": 0.622, "formation_energy_eV_per_atom": -1.958, "structure_is_from": "Alexandria"}, {"formula": "La6Sb5Se", "space_group": "C2/m", "share_of_atoms": 0.2, "formation_energy_eV_per_atom": -1.66, "structure_is_from": "Alexandria"}, {"formula": "LaSn", "space_group": "Cmcm", "share_of_atoms": 0.178, "formation_energy_eV_per_atom": -0.943, "structure_is_from": "the Materials Project"}], "energy_above_that_mixture_meV_per_atom": 22}, "structure": {"cell": {"a": 19.483, "b": 4.5, "c": 8.933, "beta": 102.53}, "sites": [["La", "4i", 0.1656, 0, 0.5863], ["La", "4i", 0.1687, 0, 0.0814], ["La", "4i", 0.4997, 0, 0.255], ["Sn", "4i", 0.3338, 0, 0.668], ["Sb", "2a", 0, 0, 0], ["Se", "2c", 0, 0, 0.5], ["Se", "4i", 0.3343, 0, 0.1664]], "relaxed_in": "r²SCAN+rVV10", "before_relaxation": {"source": "a calculated one from the Alexandria database", "space_group": "C2/m", "cell": {"a": 19.521, "b": 4.51, "c": 8.953, "beta": 102.51}, "sites": [["La", "4i", 0.1649, 0, 0.5871], ["La", "4i", 0.1688, 0, 0.0799], ["La", "4i", 0.4992, 0, 0.2551], ["Sn", "4i", 0.3336, 0, 0.6678], ["Sb", "2a", 0, 0, 0], ["Se", "2c", 0, 0, 0.5], ["Se", "4i", 0.3343, 0, 0.1667]]}}, "notes_on_the_results": {"notes": ["Through its 3 Se, each La shares edges with 3 La, and corners with 9 La (La–Se–La 91 to 180°). That count leaves out Sn and Sb.", "The formation energy is relative to double hcp La, grey Sn, rhombohedral Sb and trigonal Se.", "No lower state came from starting with parallel spins."], "on_the_method": {"known_error": "On compounds with a large volume per atom in our tests, it missed measured formation enthalpies by 0.06 eV per atom and volumes by 1.7% on average. Its competing phases and elements may have used any of our builds. Put on one zero, their energies agreed within 0.13 meV per atom in nine of ten, but about one magnetic run in fifty ended in another state."}}, "run_times": {"relaxation_and_ground_state": ["The learned potential PET-MAD, first guess at the structure, which DFT may not use (12 atoms): 15 s on 4 vCPUs (AMD EPYC).", "r²SCAN+rVV10 single point (12 atoms, 24 k-points, spin-polarised): 23 s on 4 vCPUs (AMD EPYC).", "r²SCAN+rVV10 single point, 4 runs (12 atoms): from 8 s (96 k-points, light settings) to 23 s (270 k-points) on 16 vCPUs (AMD EPYC), summing to 60 s.", "r²SCAN+rVV10 relaxation (12 atoms, 108 k-points, 5 steps): 21 s on 16 vCPUs (AMD EPYC).", "r²SCAN+rVV10 single point with band energies (12 atoms, 135 k-points, bands at 204 k-points): 23 s on 16 vCPUs (AMD EPYC).", "r²SCAN+rVV10 single point with density of states (12 atoms, 64 k-points, 512-point k-mesh for the density of states): 18 s on 16 vCPUs (AMD EPYC).", "r²SCAN+rVV10+SOC single point with density of states (12 atoms, 64 k-points, 512-point k-mesh for the density of states): 89 s on 16 vCPUs (AMD EPYC).", "Together these used 59 vCPU-minutes."]}}